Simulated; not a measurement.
{"formula": "Sc5MgCo4", "space_group": "P4/mmm", "property": "Bader charges", "method": {"name": "r²SCAN, with Bader's analysis of the density", "program": "our DFT code", "known_error": "In our tests on over 100 crystals, our DFT code's and VASP's mean charges of an element differed by 0.01 e in the median, and by about 0.3 e at most, in perchlorates, where our DFT code's match a calculation with all the electrons."}, "notes": ["Sites are numbered by element in the order of the structure's list, and are given only where an element's atoms differ by 0.05 e or more.", "A Bader charge is not an oxidation state: in a salt it's usually smaller, and in an alloy it also counts how the atoms share the space.", "Our own script averages the atoms' charges, and gives any maximum of the density on a bond between two like atoms of a non-metal or metalloid to those atoms.", "Electrons between the atoms, as in an electride, count as an atom's unless the density has a maximum there.", "The remaining notes are on the crystal's structure and ground state.", "r²SCAN puts the magnetic metals Cr, Fe and Co too low in energy beside many of their compounds, so one that has been made can seem unstable, most of all where that element is among its competing phases.", "r²SCAN can give a metal moments that are too large, or that the real one lacks, and can choose the wrong order."], "values": {"mean_charges_e": {"Sc": 1.36, "Mg": -0.03, "Co": -1.69}, "charges_of_unlike_sites_e": {"Sc1": 1.43, "Sc2": 1.44, "Sc3": 1.26, "Co1": -1.46, "Co2": -1.93}, "mean_basin_volumes_Å3": {"Sc": 11.9, "Mg": 22.5, "Co": 22.6}}, "structure": {"cell": {"a": 3.155, "c": 17.307}, "sites": [["Sc", "1a", 0, 0, 0], ["Sc", "2g", 0, 0, 0.1806], ["Sc", "2g", 0, 0, 0.3601], ["Mg", "1d", 0.5, 0.5, 0.5], ["Co", "2h", 0.5, 0.5, 0.0912], ["Co", "2h", 0.5, 0.5, 0.2761]], "relaxed_in": "r²SCAN", "starting_structure": "a calculated one, made by putting other elements into a structure from the Materials Project or the Crystallography Open Database and relaxing it with the learned potential PET-OMat"}, "ground_state": {"method": "r²SCAN", "program": "our DFT code", "energy_above_hull_meV_per_atom": 3, "magnetic_order": "ferromagnetic"}, "run_times": {"this_property": ["Our DFT code, r²SCAN single point with Bader charges (10 atoms, 484 k-points, spin-polarised): 1.8 min on 4 vCPUs (AMD EPYC)."]}}